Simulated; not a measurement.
{"formula": "FeTa2Se5", "space_group": "Cmcm", "property": "orbital make-up of the electronic states", "method": {"name": "r²SCAN+rVV10, with Löwdin's projections of the states", "program": "our DFT code", "known_error": "In our tests on 61 crystals, our DFT code and VASP agreed within 0.05 eV on a centre and 1 point on a share nine times in ten, but another choice of orbitals often changes a share by 10 to 60% of itself, and typically moves a centre by 0.1 eV, or by 0.3 for an early metal's d and 0.7 for a metal's p."}, "notes": ["Our DFT code projects the states on free atoms' orbitals, made orthogonal by Löwdin's method, and our own script averages over energy, so counts and shares are approximate.", "A shell's centre is the mean energy of the middle 80% of its filled states, over all its element's atoms, and its marks are the means around their 10% and 90% points. Its count includes its share of the bonds, so a formally empty shell has one too.", "Energies are from the Fermi level, and states are counted down to −12 eV, or −17 for Ta 5d and Se 4p. A shell may have gaps between its marks, so its centre is a mean and needn't be a level. Weight in a distant band can pull a mark far out, and the centre too.", "Densities of states are of both spins, and are converged to about 5%, except beside narrow peaks and in dips. Those at the Fermi level are averaged over about 0.1 eV, so beside a steep edge they take in its tail.", "The rest of the states lies in shells that aren't named, such as most elements' outer s, or in no orbital, as between the atoms. Most metals' empty p shells aren't projected on, so their neighbours' counts and shares take in part of that weight.", "These states are calculated without spin–orbit coupling, which would split Se 4p and Ta 5d.", "The remaining notes are on the crystal's structure and ground state.", "r²SCAN+rVV10 can give a metal moments that are too large, or that the real one lacks, and can choose the wrong order."], "caution": "The crystal's structure or ground state is in some doubt; see the notes after the results.", "values": {"filled_shells": {"Fe 3d": {"electrons_per_atom": 6.7, "centre_eV": -2.59, "lower_mark_eV": -4.7, "upper_mark_eV": -0.7}, "Ta 5d": {"electrons_per_atom": 3.8, "centre_eV": null, "lower_mark_eV": null, "upper_mark_eV": -0.7}, "Se 4p": {"electrons_per_atom": 4.4, "centre_eV": -3.43, "lower_mark_eV": -5.6, "upper_mark_eV": -1.3}}, "states_at_the_fermi_level_per_eV_per_atom": 0.087, "mean_states_per_eV_per_atom_in_ranges_from_the_fermi_level": {"−1.5 to 0 eV": 0.54, "−0.3 to 0 eV": 0.24, "0 to 0.3 eV": 0.25, "0 to 1.5 eV": 0.36}, "shares_at_the_fermi_level_percent": {"Ta 5d": 38, "Se 4p": 37, "Fe 3d": 20, "the rest": 4}, "states_at_the_fermi_level_per_eV_per_atom_of_its_element": {"Fe 3d": 0.14, "Ta 5d": 0.13, "Se 4p": 0.052}}, "structure": {"cell": {"a": 3.464, "b": 13.12, "c": 15.652}, "sites": [["Fe", "4c", 0, 0.1971, 0.25], ["Ta", "8f", 0, 0.2789, 0.6078], ["Se", "4c", 0, 0.8245, 0.25], ["Se", "8f", 0, 0.0798, 0.1361], ["Se", "8f", 0, 0.3536, 0.0497]], "relaxed_in": "r²SCAN+rVV10", "starting_structure": "a calculated one from the Open Quantum Materials Database"}, "ground_state": {"method": "r²SCAN+rVV10", "program": "our DFT code", "energy_above_hull_meV_per_atom": 19, "magnetic_order": "antiferromagnetic"}, "notes_on_the_results": {"notes": ["Part of Ta 5d lies far down, among the s bands, which pull its lower mark down to −9.0 eV, and can pull its centre too, which comes out at −3.36 eV, so neither is given as a value.", "Within 1.5 eV of the Fermi level the density of states, per eV and atom and averaged over about 0.1 eV, is highest (0.91) at −1.45 eV. Within 1.5 eV of the Fermi level it is lowest (0.083) at +0.05 eV.", "The remaining notes are on the crystal's structure and ground state.", "In its magnetic order, a distortion shifts atoms by up to 0.06 Å, which is averaged out in the structure that is given.", "The ground state's bands, in r²SCAN+rVV10, touch or overlap only slightly, and that functional can close a real gap."]}, "run_times": {"this_property": ["Our DFT code, r²SCAN+rVV10 single point with density of states (64 atoms, 60 k-points, 240-point k-mesh for the density of states, spin-polarised): 25 min on 32 vCPUs (Intel Xeon)."]}}